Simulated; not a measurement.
{"property": "binding energies and charge levels of a defect pair", "host": "zinc-blende GaAs", "formula": "GaAs", "space_group": "F-43m", "defect": "C on a site of As next to a vacancy of Ga", "symbol": "C_As–v_Ga", "method": "The defects' values and the gaps are calculated by DFT, and not measured. The main ones are the hybrid HSE06's, with r²SCAN's beside them where those were obtained. The program is the DFT code, a plane-wave PAW code, at 420 eV, with one mean-value k-point in each supercell. In every functional the cell is held at r²SCAN's lattice, and the host's sites and the distances between them are r²SCAN's. At each charge r²SCAN relaxed many starts in the small cell (sites, bonds made or broken, spins and random moves), and the best of those in the main cell. HSE06 then relaxed the best few at the charges that might be stable, with further starts where a carrier might settle on one atom. In the main cell the lowest states' energies add r²SCAN's change from that k-point to a 2×2×2 mesh. Charged cells have Kumagai and Oba's correction (Phys. Rev. B 89, 195205), by our own code, with the static permittivity. Band edges are the perfect crystal's in the same functional, a hybrid's from a coarse mesh plus r²SCAN's change to a fine one, and they aren't shifted to the measured gap. As a check of the size, r²SCAN's lowest structures were relaxed again in the large cell. There is no spin–orbit coupling, dispersion term or vibrational energy. Each run's spin is collinear and fixed. Open shells with no net spin were tried only on dangling bonds in a covalent crystal, or where some moments had turned over by themselves. Holes on separate anions were mostly tried only with parallel spins, so their net spin is undecided.", "known_error": "Against 60 measured levels of pairs, most of them in Si and none a deep one in an oxide, this method's HSE06 missed by 0.09 eV on average and by at most 0.42, so close levels or spins may be in the wrong order, and 14 of the 60 came out metastable or at or beyond a band's edge. Against 18 measured binding energies HSE06 missed by 0.21 eV on average and by at most 0.74, nearly always binding too strongly. Other functionals' values weren't checked against measurements. Levels in wide-gap oxides and nitrides are probably less sure, since they move with the share of exact exchange. The large cell moved about 95% of r²SCAN's levels and bindings by 0.09 eV or less, though it tends to move a layered host's further. Searching 61 defects again, with three times the random moves, found a lower state in HSE06 for 5 of them, by 0.2 to 0.5 eV, and at 7 of 183 stable charges.", "definitions": "The two parts are nearest neighbours of their kinds of site, and an interstitial lies beside its partner or on an atom beside it. A binding energy is the separate parts' energy less the pair's, so it's positive where they attract. At a fixed charge the parts share it in the cheapest way that their counted states allow, which may leave a hole (h⁺) or an electron (e⁻) to the crystal. At a given Fermi level each has its own stable charge, and electrons come and go at that level. A neutral defect is the lowest of its neutral state and its charged ones with their carriers given to the crystal, at the band's edge or self-trapped. Each charge has the lowest sites, shape and spin that were found for it, so a level may join states on unlike sites. Levels are thermodynamic. Stable charges, structures and unlabelled values are HSE06's. A level at or just beyond an edge is of a localised state, and may lie inside the real gap, above all where HSE06's is too narrow. Another functional's values are for the same charges, from its own valence band, and may lie outside its own gap. They're left out where no such state was obtained in it, or its lowest isn't counted. A state isn't counted if a carrier has over 30% of its weight spread on the far half of the atoms, so shallow, hydrogen-like levels are missing, and such a donor or acceptor shows as charged across the gap. Nor is one in which the host breaks down at an extreme charge, by joining its anions with more holes than the parts bring or by further atoms leaving their sites, though most that have a milder charge's shape do count, as do most pairs with v_O at +2. Such states weren't searched in full. A state's energy is its cell's less the perfect cell's, with its electrons exchanged at the valence band's top and no reservoir for its atoms. Its nearest atoms are in Å from its middle. An atom's moment is the spin in its share of the cell, which can be a neighbour's dangling bond's. A small v is a vacancy.", "notes_with_values_in_HSE06_unless_they_name_another_method": ["Some of these results are doubtful; see the notes after them."], "band_gap_eV": {"HSE06": 1.35, "r2SCAN": 0.96}, "binding_energies": {"at_fixed_charge": [{"reaction": "C_As(-1) + v_Ga(0) + h⁺ → C_As–v_Ga(0)", "binding_eV": {"HSE06": 0.08}}, {"reaction": "C_As(-1) + v_Ga(0) → C_As–v_Ga(-1)", "binding_eV": {"HSE06": -0.09}}, {"reaction": "C_As(-1) + v_Ga(-1) → C_As–v_Ga(-2)", "binding_eV": {"HSE06": -0.34, "r2SCAN": -0.35, "r2SCAN_in_the_large_cell": -0.35}}, {"reaction": "C_As(-1) + v_Ga(-2) → C_As–v_Ga(-3)", "binding_eV": {"HSE06": -0.51, "r2SCAN": -0.49, "r2SCAN_in_the_large_cell": -0.52}}], "by_fermi_level_in_HSE06": [{"fermi_level": "the valence band's top", "reaction": "C_As(-1) + v_Ga(0) → C_As–v_Ga(0) + e⁻", "binding_eV": {"HSE06": 0.08}}, {"fermi_level": "mid-gap", "reaction": "C_As(-1) + v_Ga(-2) → C_As–v_Ga(-3)", "binding_eV": {"HSE06": -0.51}}, {"fermi_level": "the conduction band's bottom", "reaction": "C_As(-1) + v_Ga(-3) → C_As–v_Ga(-3) + e⁻", "binding_eV": {"HSE06": -1.17}}], "between_neutral_defects_in_HSE06": {"binding_eV": {"HSE06": 0.08}, "with_their_carriers_in_the_crystal": ["C_As(-1)"]}}, "stable_charges_in_HSE06": [0, -1, -2, -3], "charge_transition_levels": [{"transition": "(0/-1)", "above_valence_band_eV": {"HSE06": 0.17}, "below_conduction_band_in_HSE06_eV": 1.18}, {"transition": "(-1/-2)", "above_valence_band_eV": {"HSE06": 0.51, "r2SCAN": 0.28, "r2SCAN_in_the_large_cell": 0.26}, "below_conduction_band_in_HSE06_eV": 0.84}, {"transition": "(-2/-3)", "above_valence_band_eV": {"HSE06": 0.64, "r2SCAN": 0.5, "r2SCAN_in_the_large_cell": 0.51}, "below_conduction_band_in_HSE06_eV": 0.71}], "parts_alone": {"C_As": {"stable_charges_in_HSE06": [-1], "charge_transition_levels": []}, "v_Ga": {"stable_charges_in_HSE06": [0, -1, -2, -3], "charge_transition_levels": [{"transition": "(0/-1)", "above_valence_band_eV": {"HSE06": 0.27}, "below_conduction_band_in_HSE06_eV": 1.08}, {"transition": "(-1/-2)", "above_valence_band_eV": {"HSE06": 0.46, "r2SCAN": 0.35, "r2SCAN_in_the_large_cell": 0.33}, "below_conduction_band_in_HSE06_eV": 0.89}, {"transition": "(-2/-3)", "above_valence_band_eV": {"HSE06": 0.69, "r2SCAN": 0.54, "r2SCAN_in_the_large_cell": 0.55}, "below_conduction_band_in_HSE06_eV": 0.66}]}}, "states": [{"method": "HSE06, with r²SCAN's change to the finer mesh in its energy", "charge": 0, "stable_for_fermi_levels_eV": [0.0, 0.17], "net_spin_μB": 0, "structure": "One As lies between the sites, with 1 C at 2.00 Å, 2 As at 2.51 to 2.52 Å and 3 Ga at 2.74 to 3.22 Å. One C lies on a 4-fold site of As, with 1 As at 2.00 Å and 3 Ga at 2.05 to 2.12 Å. A 4-fold site of Ga is empty, 1.32 Å from the As and 2.52 Å from the C. A 4-fold site of As is empty, 3.74 Å from the As and 4.12 Å from the C. The two empty sites are 2.45 Å apart. Those two atoms are 2.00 Å apart. Of the host's other atoms, these have drawn together: Ga–Ga from 4.01 to 2.87 Å.", "energy_eV": {"HSE06": 8397.036}, "of_which_Kumagai_Oba_correction_eV": 0, "nearest_atoms": ["As 0.64 0.64 -1.02", "C 1.26 1.25 0.78", "Ga -3.04 -2.68 -0.14", "Ga -3.02 -0.64 1.88", "Ga 2.39 0.01 1.95", "Ga -0.03 2.31 1.97", "Ga 2.52 2.52 -0.36", "As -1.64 1.19 -1.94", "As 1.20 -1.63 -1.94", "Ga -0.01 -3.31 2.50", "Ga -0.25 2.63 -3.40", "Ga 2.63 -0.24 -3.40"], "next_state_found": {"method": "HSE06", "higher_by_eV": {"HSE06": 0.35}, "net_spin_μB": 0, "structure": "One C lies 0.59 Å from a 4-fold site of As, with 3 Ga at 2.00 to 2.01 Å. A 4-fold site of Ga is empty, 3.04 Å from the C."}}, {"method": "HSE06, with r²SCAN's change to the finer mesh in its energy", "charge": -1, "stable_for_fermi_levels_eV": [0.17, 0.51], "net_spin_μB": 1, "structure": "One C lies 0.51 Å from a 4-fold site of As, with 3 Ga at 1.99 Å. A 4-fold site of Ga is empty, 2.97 Å from the C. Its largest moments, in μB, are -0.80 on C, 0.39 on As, 0.39 on As and 0.38 on As. With opposed moments it may be a broken-symmetry stand-in, in which case the true spin state and the gaps to other spins may differ.", "energy_eV": {"HSE06": 8397.206}, "of_which_Kumagai_Oba_correction_eV": 0.197, "nearest_atoms": ["C -0.86 0.86 -0.86", "Ga -1.82 1.82 0.59", "Ga 0.59 1.82 -1.82", "Ga -1.82 -0.59 -1.82", "As 2.18 0.41 2.18", "As 2.19 -2.19 -0.41", "As -0.41 -2.19 2.19"], "next_state_found": {"method": "HSE06", "higher_by_eV": {"HSE06": 0.96}, "net_spin_μB": 1, "structure": "One As lies between the sites, with 1 C at 2.00 Å, 2 As at 2.51 to 2.52 Å and 3 Ga at 2.73 to 3.22 Å. One C lies on a 4-fold site of As, with 1 As at 2.00 Å and 3 Ga at 2.05 to 2.12 Å. A 4-fold site of Ga is empty, 1.31 Å from the As and 2.52 Å from the C. A 4-fold site of As is empty, 3.73 Å from the As and 4.12 Å from the C. The two empty sites are 2.45 Å apart. Those two atoms are 2.00 Å apart. Of the host's other atoms, these have drawn together: Ga–Ga from 4.01 to 2.80 Å. Its largest moments, in μB, are 0.40 on Ga."}}, {"method": "HSE06, with r²SCAN's change to the finer mesh in its energy", "charge": -2, "stable_for_fermi_levels_eV": [0.51, 0.64], "net_spin_μB": 2, "structure": "One C lies 0.50 Å from a 4-fold site of As, with 3 Ga at 1.99 Å. A 4-fold site of Ga is empty, 2.96 Å from the C. Its largest moments, in μB, are 0.81 on C, 0.29 on As and 0.26 on As.", "energy_eV": {"HSE06": 8397.719}, "of_which_Kumagai_Oba_correction_eV": 0.55, "nearest_atoms": ["C -0.85 -0.85 0.85", "Ga 0.60 -1.81 1.81", "Ga -1.82 0.60 1.80", "Ga -1.82 -1.80 -0.60", "As -0.37 2.09 -2.09", "As 2.19 -0.39 -2.11", "As 2.20 2.11 0.40"], "next_state_found": {"method": "HSE06", "higher_by_eV": {"HSE06": 0.35}, "net_spin_μB": 0, "structure": "One C lies 0.56 Å from a 4-fold site of As, with 3 Ga at 2.01 Å. A 4-fold site of Ga is empty, 3.02 Å from the C."}}, {"method": "HSE06, with r²SCAN's change to the finer mesh in its energy", "charge": -3, "stable_for_fermi_levels_eV": [0.64, 1.35], "net_spin_μB": 1, "structure": "One C lies 0.50 Å from a 4-fold site of As, with 3 Ga at 1.99 Å. A 4-fold site of Ga is empty, 2.96 Å from the C. Its largest moments, in μB, are 0.80 on C.", "energy_eV": {"HSE06": 8398.359}, "of_which_Kumagai_Oba_correction_eV": 1.057, "nearest_atoms": ["C 0.85 -0.85 -0.85", "Ga 1.80 0.62 -1.80", "Ga -0.62 -1.80 -1.80", "Ga 1.80 -1.80 0.61", "As -2.09 2.09 -0.38", "As -2.10 -0.39 2.09", "As 0.39 2.11 2.09"]}, {"method": "HSE06, with r²SCAN's change to the finer mesh in its energy", "charge": -4, "stable_for_fermi_levels_eV": null, "net_spin_μB": 0, "structure": "One C lies 0.33 Å from a 4-fold site of As, with 3 Ga at 1.92 Å. A 4-fold site of Ga is empty, 2.79 Å from the C.", "energy_eV": {"HSE06": 8400.182}, "of_which_Kumagai_Oba_correction_eV": 1.748}], "search": {"charges_tried": [-6, -5, -4, -3, -2, -1, 0, 1, 2], "r2SCAN_relaxations_in_the_small_cell": 433, "r2SCAN_relaxations_in_the_main_cell": 86, "HSE06_relaxations": 11}, "host_crystal": {"lattice": "relaxed in r²SCAN", "primitive_cell_Å": ["2.8335 -2.8335 0.0000", "-2.8335 0.0000 -2.8333", "2.8335 2.8335 0.0000"], "atoms_Å": ["Ga 0.0000 0.0000 0.0000", "As 1.4167 -1.4167 -1.4167"], "static_permittivity_in_r2SCAN_xx_yy_zz": [13.6, 13.6, 13.6], "supercells": {"small": {"atoms": 64, "nearest_image_Å": 11.3}, "main": {"atoms": 216, "nearest_image_Å": 17.0, "matrix": [[3, 6, 3], [3, 0, 3], [3, 0, -3]], "k_point": [0.23, -0.23, -0.25]}, "large": {"atoms": 440, "nearest_image_Å": 23.7}}}, "notes_on_the_results": {"notes_with_values_in_HSE06_unless_they_name_another_method": ["C_As–v_Ga(0) is metastable: in r²SCAN the same atoms are 0.72 eV lower as another defect, which isn't counted and wasn't itself searched. There: One As lies 0.47 Å from a 4-fold site of Ga, with 1 C at 2.02 Å, 2 As at 2.56 to 2.57 Å and 2 Ga at 3.25 to 3.27 Å. One C lies on a 4-fold site of As, with 1 As at 2.02 Å and 3 Ga at 2.05 to 2.09 Å. A 4-fold site of As is empty, 2.49 Å from the As and 4.05 Å from the C. Those two atoms are 2.02 Å apart. Of the host's other atoms, these have drawn together: Ga–Ga from 4.01 to 2.89 Å.", "C_As–v_Ga(0) has more of the host's atoms off their sites than at -4, so its further carriers may be held by the rearranged host as much as by the defect.", "In r²SCAN, at some Fermi levels, the atoms of C_As–v_Ga are lower as another defect of charge +2, which isn't counted. There: One As lies 0.45 Å from a 4-fold site of Ga, with 1 C at 2.02 Å, 2 As at 2.56 Å and 2 Ga at 3.29 Å. One C lies on a 4-fold site of As, with 1 As at 2.02 Å and 3 Ga at 2.06 to 2.09 Å. A 4-fold site of As is empty, 2.45 Å from the As and 4.02 Å from the C. Those two atoms are 2.02 Å apart.", "v_Ga(0) has another spin within 0.1 eV, so its spin is undecided.", "In r²SCAN, at some Fermi levels, the atoms of v_Ga are lower as another defect of charge +1, which isn't counted. There: One As lies on a 4-fold site of Ga, with 3 As at 2.49 Å. A 4-fold site of As is empty, 2.30 Å from the As."]}, "run_times": ["search of many r²SCAN relaxations, four at a time, in the small cell, 14 runs (63 to 64 atoms): 1,347 to 2,364 s each on 16 vCPUs (AMD EPYC).", "r²SCAN relaxation, in the main cell: 72 s on 32 vCPUs (AMD EPYC).", "r²SCAN relaxation, in the main cell, 87 runs: 7 to 29 s each on one H100.", "HSE06 band edges, in the primitive cell (2 atoms): 15 s on 32 vCPUs (AMD EPYC).", "r²SCAN band edges, in the primitive cell, 2 runs (2 atoms): 6 to 25 s each on 32 vCPUs (AMD EPYC).", "HSE06 relaxation, in the main cell, 12 runs: 16 to 58 s each on one H100.", "r²SCAN single point, in the main cell on 2×2×2 k-points: 273 s on 32 vCPUs (AMD EPYC).", "r²SCAN single point, in the main cell on 2×2×2 k-points, 16 runs: 10 to 24 s each on one H100.", "r²SCAN single point, in the main cell, 5 runs: 5 to 18 s each on one H100.", "r²SCAN relaxation, in the large cell, 6 runs: 14 to 52 s each on one H100."]}